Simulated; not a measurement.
{"formula": "Sr6Sn2Si", "space_group": "P-62m", "property": "plasma frequency and Fermi velocity", "method": {"name": "r²SCAN", "program": "The DFT code and BoltzTraP2 26.3.1", "known_error": "In our tests on 28 metals, its plasma frequencies missed the measured ones by 13% in the median and were mostly too high, most of all in the magnets Fe and FeSn, at 1.7 and 2.6 times the measured."}, "caution": "Some of these results are doubtful; see the notes after them.", "structure": {"cell": {"a": 8.736, "c": 5.01}, "sites": [["Sr", "3f", 0.2487, 0, 0], ["Sr", "3g", 0.5869, 0, 0.5], ["Sn", "2c", "1/3", "2/3", 0], ["Si", "1b", 0, 0, 0.5]], "relaxed_in": "r²SCAN", "starting_structure": "a calculated one from the Alexandria database"}, "values": {"plasma_frequency_eV": null, "rms_fermi_velocity_1e5_m_per_s": null, "resistivity_times_mean_free_path_1e-16_ohm_m2": null}, "ground_state": {"method": "r²SCAN", "program": "dft", "energy_above_hull_meV_per_atom": 38, "magnetic_order": "none"}, "notes_on_the_results": {"notes": ["BoltzTraP2 interpolated the bands from 6253 irreducible k-points. The sums over the Fermi surface are at 300 K, without spin–orbit coupling. The plasma frequency is Drude's, unscreened. All electrons are taken to have one mean free path λ, which isn't calculated. Correlations that make electrons heavier are left out. The figures below failed a check, so they are only a guide, and aren't given as values.", "The plasma frequency is 0.12 eV in the ab plane and 0.73 along c, with a root mean square of 0.43. The root-mean-square velocity is 5.48 × 10⁵ m/s. On their own k-mesh, these sums have 0.009 states per eV and atom at the Fermi level.", "The resistivity times λ is 8500 × 10⁻¹⁶ Ω m² in the ab plane and 651 along c, with a harmonic mean of 1700. A product of over 999 isn't given as a value, since it is only rough, and the k-mesh's noise can make it far too low.", "With under 0.02 states per eV and atom at the Fermi level the sums are unsure, since the k-meshes may miss or misjudge such small pockets of carriers. The valence and conduction bands overlap by next to nothing, if at all, so the number of carriers depends strongly on the temperature.", "A plasma frequency under 0.2 eV may be mostly the k-mesh's noise.", "The remaining notes are on the crystal's structure and ground state.", "The ground state's bands, in r²SCAN, touch or overlap only slightly, and that functional can close a real gap."]}, "run_times": {"this_property": ["r²SCAN single point with band energies (9 atoms, 200 k-points, bands at 30 k-points): 25 s on 4 vCPUs (AMD EPYC).", "r²SCAN single point with band energies, 14 runs (9 atoms, 200 k-points): from 12 s (bands at 160 k-points) to 1.8 min (bands at 2,085 k-points) on 16 vCPUs (AMD EPYC), summing to 9.0 min.", "BoltzTraP2, band interpolation and Boltzmann transport, 6 runs (9 atoms, 4 bands): from 3 s (30 irreducible k-points) to 69 s (2,340 irreducible k-points) on 4 vCPUs (AMD EPYC), summing to 96 s.", "BoltzTraP2, band interpolation and Boltzmann transport (9 atoms, 4 bands, 6,253 irreducible k-points): 4.8 min on 32 vCPUs (AMD EPYC).", "Together these used 5.1 vCPU-hours."]}}